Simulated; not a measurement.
{"series": "A free film of a compound in the phase polar orthorhombic (Pca2₁) with (001) faces, 2 layers of cations thick, at its crystal's own lattice, bare", "what_changes": "the compound", "about": "These values are gathered from the members' own records, and the series may have further members that aren't given here. A pair of members is compared in the methods that have both. The methods disagree on it if two put it in opposite orders, each by more than any stated margin, and it's otherwise too close to tell if one is within that margin. Signs are counted likewise. A percentage is null where the mean size is within the margin. Agreement between methods doesn't show that they're right.", "quantities": [{"quantity": "the film's energy over the compound's usual crystal, in meV per cation", "methods_and_checks": ["Single points, in VASP unless another code is named, on r²SCAN+rVV10 structures that the learned potential PET-MAD searched, at 0 K with static nuclei. One-shot HSE06 is HSE06's energy and levels on r²SCAN+rVV10's orbitals, without self-consistency. r²SCAN+rVV10's bare surface energies, as means over Wulff shapes, against 17 measured on oxides, nearly all by calorimetry on powders: 28% off on average (our mark is 25%), and 7 are too large in size; the changes between them are 79% off (mark 50%), and 37 of 49 go the right way. This missed our marks. The measurements disagree too: monoclinic ZrO2 has 3.45 J/m² by its heat of solution (Radha et al., 2009), and 1.93 by that of adsorbing water (Drazin and Castro, 2015). r²SCAN+rVV10's shifts of the outer atoms, against 18 from diffraction on TiO2, Al2O3, MgO and ZnO: 64% off on average (our mark is 40%), and 12 are too large in size; 16 of 18 have the right sign. This missed our marks. A search with twice the effort, from another seed, found a lower form, by over 0.02 J/m², in 0 of 40 bare films that keep their phase. The largest gain was 0.00 J/m², or 0% of their mean surface energy. The records give the forms so found, but a film with no such start may have missed as much."], "members": [{"member": "HfO2", "note": "It has left its phase, as it was cut.", "r²SCAN+rVV10": 1440.9, "r²SCAN": 1241.4, "PBEsol": 1185.6, "LDA": 1402.4, "one-shot HSE06": 1097.7, "HSE06": 1093.8}, {"member": "ZrO2", "note": "It has left its phase, as it was cut.", "r²SCAN+rVV10": 1333.7, "r²SCAN": 1148.5, "PBEsol": 1106.5, "LDA": 1330.9, "one-shot HSE06": 1033.1, "HSE06": 1034.3}, {"member": "Hf0.5Zr0.5O2", "note": "It has left its phase, as it was cut.", "r²SCAN+rVV10": 1386.5, "r²SCAN": 1194.1, "PBEsol": 1146.3, "LDA": 1366.8, "one-shot HSE06": 1064.6, "HSE06": 1063.0}], "agreement": {"margin": 3.0, "all methods": {"on_each_member's_sign": {"agree": 3, "disagree": 0}, "on_each_pair's_order": {"agree": 3, "disagree": 0}}, "r²SCAN against r²SCAN+rVV10": {"on_each_member's_sign": {"agree": 3, "disagree": 0}, "on_each_pair's_order": {"agree": 3, "disagree": 0}, "mean_difference": -192.0, "mean_absolute_difference_as_percent_of_the_mean_size": 13.9, "mean_absolute_difference_in_changes_between_members_as_percent_of_their_mean_size": 13.3}, "PBEsol against r²SCAN+rVV10": {"on_each_member's_sign": {"agree": 3, "disagree": 0}, "on_each_pair's_order": {"agree": 3, "disagree": 0}, "mean_difference": -241.0, "mean_absolute_difference_as_percent_of_the_mean_size": 17.4, "mean_absolute_difference_in_changes_between_members_as_percent_of_their_mean_size": 26.2}, "LDA against r²SCAN+rVV10": {"on_each_member's_sign": {"agree": 3, "disagree": 0}, "on_each_pair's_order": {"agree": 3, "disagree": 0}, "mean_difference": -20.3, "mean_absolute_difference_as_percent_of_the_mean_size": 1.5, "mean_absolute_difference_in_changes_between_members_as_percent_of_their_mean_size": 33.3}, "one-shot HSE06 against r²SCAN+rVV10": {"on_each_member's_sign": {"agree": 3, "disagree": 0}, "on_each_pair's_order": {"agree": 3, "disagree": 0}, "mean_difference": -322.0, "mean_absolute_difference_as_percent_of_the_mean_size": 23.2, "mean_absolute_difference_in_changes_between_members_as_percent_of_their_mean_size": 39.7}, "HSE06 against r²SCAN+rVV10": {"on_each_member's_sign": {"agree": 3, "disagree": 0}, "on_each_pair's_order": {"agree": 3, "disagree": 0}, "mean_difference": -323.0, "mean_absolute_difference_as_percent_of_the_mean_size": 23.3, "mean_absolute_difference_in_changes_between_members_as_percent_of_their_mean_size": 44.5}}}, {"quantity": "the film's gap, in eV", "methods_and_checks": ["Single points, in VASP unless another code is named, on r²SCAN+rVV10 structures that the learned potential PET-MAD searched, at 0 K with static nuclei. One-shot HSE06 is HSE06's energy and levels on r²SCAN+rVV10's orbitals, without self-consistency. The crystals' ionisation energies in HSE06, one-shot or self-consistent, against 9 from photoemission on oxides and GaN: 7% off on average (our mark is 10%), and 3 are too large in size; the changes between them are 71% off (mark 50%), and 24 of 27 go the right way. This missed our marks. A search with twice the effort, from another seed, found a lower form, by over 0.02 J/m², in 0 of 40 bare films that keep their phase. The largest gain was 0.00 J/m², or 0% of their mean surface energy. The records give the forms so found, but a film with no such start may have missed as much. One-shot gaps are wider than self-consistent ones by 10% in TiO2, 32% in CeO2, and within 5% of them in our other compounds that had both."], "members": [{"member": "HfO2", "note": "It has left its phase, as it was cut.", "r²SCAN+rVV10": 4.8, "one-shot HSE06": 6.05, "HSE06": 5.94}, {"member": "ZrO2", "note": "It has left its phase, as it was cut.", "r²SCAN+rVV10": 4.41, "one-shot HSE06": 5.62, "HSE06": 5.51}, {"member": "Hf0.5Zr0.5O2", "note": "It has left its phase, as it was cut.", "r²SCAN+rVV10": 4.59, "one-shot HSE06": 5.82, "HSE06": 5.71}], "agreement": {"margin": 0.05, "all methods": {"on_each_member's_sign": {"agree": 3, "disagree": 0}, "on_each_pair's_order": {"agree": 3, "disagree": 0}}, "one-shot HSE06 against r²SCAN+rVV10": {"on_each_member's_sign": {"agree": 3, "disagree": 0}, "on_each_pair's_order": {"agree": 3, "disagree": 0}, "mean_difference": 1.23, "mean_absolute_difference_as_percent_of_the_mean_size": 26.7, "mean_absolute_difference_in_changes_between_members_as_percent_of_their_mean_size": 10.3}, "HSE06 against r²SCAN+rVV10": {"on_each_member's_sign": {"agree": 3, "disagree": 0}, "on_each_pair's_order": {"agree": 3, "disagree": 0}, "mean_difference": 1.12, "mean_absolute_difference_as_percent_of_the_mean_size": 24.3, "mean_absolute_difference_in_changes_between_members_as_percent_of_their_mean_size": 10.3}}}, {"quantity": "the vacuum's level beside the polarisation's negative face, over that beside its positive one, in eV", "methods_and_checks": ["Single points, in VASP unless another code is named, on r²SCAN+rVV10 structures that the learned potential PET-MAD searched, at 0 K with static nuclei. One-shot HSE06 is HSE06's energy and levels on r²SCAN+rVV10's orbitals, without self-consistency. It hasn't been checked against measurements. A search with twice the effort, from another seed, found a lower form, by over 0.02 J/m², in 0 of 40 bare films that keep their phase. The largest gain was 0.00 J/m², or 0% of their mean surface energy. The records give the forms so found, but a film with no such start may have missed as much."], "members": [{"member": "HfO2", "note": "It has left its phase, as it was cut.", "r²SCAN+rVV10": 0.0, "r²SCAN": 0.0, "PBEsol": 0.0, "LDA": 0.0}, {"member": "ZrO2", "note": "It has left its phase, as it was cut.", "r²SCAN+rVV10": 0.0, "r²SCAN": 0.0, "PBEsol": 0.0, "LDA": 0.0}, {"member": "Hf0.5Zr0.5O2", "note": "It has left its phase, as it was cut.", "r²SCAN+rVV10": 0.0, "r²SCAN": 0.0, "PBEsol": 0.0, "LDA": 0.0}], "agreement": {"margin": 0.05, "all methods": {"on_each_member's_sign": {"agree": 0, "disagree": 0, "too_close_to_tell": 3}, "on_each_pair's_order": {"agree": 0, "disagree": 0, "too_close_to_tell": 3}}, "r²SCAN against r²SCAN+rVV10": {"on_each_member's_sign": {"agree": 0, "disagree": 0, "too_close_to_tell": 3}, "on_each_pair's_order": {"agree": 0, "disagree": 0, "too_close_to_tell": 3}, "mean_difference": 0.0, "mean_absolute_difference_as_percent_of_the_mean_size": null, "mean_absolute_difference_in_changes_between_members_as_percent_of_their_mean_size": null}, "PBEsol against r²SCAN+rVV10": {"on_each_member's_sign": {"agree": 0, "disagree": 0, "too_close_to_tell": 3}, "on_each_pair's_order": {"agree": 0, "disagree": 0, "too_close_to_tell": 3}, "mean_difference": 0.0, "mean_absolute_difference_as_percent_of_the_mean_size": null, "mean_absolute_difference_in_changes_between_members_as_percent_of_their_mean_size": null}, "LDA against r²SCAN+rVV10": {"on_each_member's_sign": {"agree": 0, "disagree": 0, "too_close_to_tell": 3}, "on_each_pair's_order": {"agree": 0, "disagree": 0, "too_close_to_tell": 3}, "mean_difference": 0.0, "mean_absolute_difference_as_percent_of_the_mean_size": null, "mean_absolute_difference_in_changes_between_members_as_percent_of_their_mean_size": null}}}]}